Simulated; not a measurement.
{"formula": "Zr3Cu4Ge2", "space_group": "P-62m", "property": "pair of antisites", "of": {"defect": "Cu and Ge on each other's sites", "charge": 0}, "method": {"name": "r²SCAN supercell, relaxed in a fixed cell", "program": "dft", "known_error": "It wasn't checked against measurement; in our tests larger cells changed it by up to 0.52 eV, and may change it by more where the two atoms aren't neighbours or leave their sites."}, "notes": ["Two nearby atoms of unlike elements, from among Cu, Ge and Zr, were exchanged in a supercell of 54 atoms that repeats every 10.3 Å, and all atoms were relaxed in the fixed cell.", "An element's sites are numbered in the order in which the structure lists them."], "values": {"energy_to_exchange_two_nearby_atoms_eV": 1.12}, "structure": {"cell": {"a": 6.404, "c": 4.007}, "sites": [["Zr", "3f", 0.4081, 0, 0], ["Cu", "1a", 0, 0, 0], ["Cu", "3g", 0.7615, 0, 0.5], ["Ge", "2d", "1/3", "2/3", 0.5]], "relaxed_in": "r²SCAN", "starting_structure": "a calculated one from the Materials Project"}, "ground_state": {"method": "r²SCAN", "program": "dft", "energy_above_hull_meV_per_atom": 0, "magnetic_order": "none"}, "notes_on_the_results": {"notes": ["The cheapest pair is Cu2–Ge (2.49 Å), whose exchange takes 1.12 eV.", "The mean distance to the atoms that were nearest to each site goes from 2.55 to 2.56 Å with Ge on Cu2's site (5 Cu and 1 Ge, which end at 2.48 to 2.66 Å) and from 2.69 to 2.67 Å with Cu on Ge's site (6 Zr, 1 Ge and 2 Cu, which end at 2.48 to 2.76 Å).", "A learned potential (PET-OMat) gave DFT its first guesses, and found no other low minimum by pushing the atoms around this pair, leaving aside any in which it goes back. Also relaxed: Cu1–Ge (4.21 Å), 0.05 eV higher. Further pairs were relaxed only with that potential, which puts Cu1–Zr (2.61 Å), Cu2–Zr (3.02 Å) and Ge–Zr (2.79 Å) higher, though it can misrank them."]}, "run_times": {"this_property": ["The learned potential PET-OMat, relaxations of a supercell with an antisite pair (54 atoms, 5 defect positions): 32 s on 16 vCPUs (Intel Xeon).", "r²SCAN relaxation in a fixed cell, 3 runs (54 atoms, 3×3×3 k-mesh, 4 steps): 75 to 80 s each on 16 vCPUs (AMD EPYC), summing to 3.9 min.", "r²SCAN single point, 6 runs (54 atoms): from 2.4 min (3×3×3 k-mesh, spin-polarised) to 6.4 min (243 k-points) on 16 vCPUs (AMD EPYC), summing to 23 min.", "r²SCAN single point, 2 runs (9 atoms): 12 s (162 k-points) and 29 s (1,458 k-points) on 4 vCPUs (AMD EPYC).", "Together these used 7.3 vCPU-hours.", "Its runs, timed or not, include those on the perfect crystal."]}}